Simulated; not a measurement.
{"formula": "C16H13ClFN3O2S", "space_group": "P-1", "property": "refractive index and optical absorption", "method": {"name": "r²SCAN+rVV10 by independent particles, moved to HSE06's gap, without excitons, local fields, phonons or spin–orbit coupling", "program": "dft", "known_error": "In our tests on three crystals of molecules or rare-gas atoms the refractive index was 6 to 9% too high, partly because their relaxed cells are denser than the measured ones."}, "notes": ["Local fields, which are strong in a molecule or a molecular ion, would lower the index most along its bonds, and can halve the birefringence, though they hardly changed a carbonate's.", "The onsets rest on HSE06's gap, which is too narrow in such crystals, and leave out excitons, which lower a real edge and so take back much of that error, or reverse it. In our two tests, that gap lay 0.3 and 0.4 eV above the measured edge of absorption."], "caution": "The crystal's structure or ground state is in some doubt; see the notes after the results.", "structure": {"cell": {"a": 6.786, "b": 8.694, "c": 13.09, "alpha": 96.96, "beta": 88.46, "gamma": 95.11}, "sites": [["C", "2i", 0.1694, 0.3308, 0.0025], ["C", "2i", 0.1562, 0.0096, 0.3025], ["C", "2i", 0.1573, 0.9744, 0.1958], ["C", "2i", 0.1849, 0.1626, 0.3454], ["C", "2i", 0.1864, 0.0914, 0.1329], ["C", "2i", 0.2141, 0.2845, 0.2838], ["C", "2i", 0.2148, 0.2466, 0.1756], ["C", "2i", 0.2234, 0.5742, 0.2673], ["C", "2i", 0.237, 0.4447, 0.3328], ["C", "2i", 0.288, 0.6498, 0.5678], ["C", "2i", 0.3055, 0.8039, 0.6247], ["C", "2i", 0.313, 0.8155, 0.7322], ["C", "2i", 0.3167, 0.9394, 0.5758], ["C", "2i", 0.3324, 0.9616, 0.787], ["C", "2i", 0.3374, 0.0842, 0.6334], ["C", "2i", 0.3455, 0.0968, 0.7404], ["H", "2i", 0.0154, 0.2824, 0.0041], ["H", "2i", 0.1281, 0.9177, 0.3515], ["H", "2i", 0.179, 0.4398, 0.9694], ["H", "2i", 0.1363, 0.8549, 0.1608], ["H", "2i", 0.1809, 0.1933, 0.428], ["H", "2i", 0.1904, 0.062, 0.0503], ["H", "2i", 0.26, 0.2506, 0.956], ["H", "2i", 0.2857, 0.55, 0.6112], ["H", "2i", 0.3056, 0.7127, 0.7719], ["H", "2i", 0.2893, 0.6842, 0.3058], ["H", "2i", 0.3117, 0.9291, 0.4928], ["H", "2i", 0.3481, 0.1891, 0.5955], ["H", "2i", 0.3599, 0.2088, 0.7868], ["O", "2i", 0.3331, 0.6362, 0.0771], ["O", "2i", 0.4465, 0.4893, 0.8163], ["N", "2i", 0.2403, 0.3618, 0.1082], ["N", "2i", 0.2622, 0.4735, 0.4313], ["N", "2i", 0.2748, 0.6284, 0.4689], ["S", "2i", 0.3574, 0.5289, 0.1499], ["Cl", "2i", 0.0293, 0.4065, 0.7582], ["F", "2i", 0.3388, 0.9731, 0.8906]], "relaxed_in": "r²SCAN+rVV10", "starting_structure": "a measured one from the Crystallography Open Database"}, "values": {"refractive_index_at_long_wavelengths": 1.9, "electronic_permittivity": 3.61, "refractive_index_at_589_nm": 2.06, "refractive_index_at_589_nm_by_polarisation": {"at 5° from a": 1.6, "at 37° from b": 1.92, "at 44° from c": 2.55}, "birefringence_at_long_wavelengths": 0.634, "birefringence_at_589_nm": 0.951, "abbe_number": null, "onset_of_direct_absorption_at_1_per_μm_eV": 2.83, "onset_above_band_gap_eV": 0.22, "onset_of_direct_absorption_at_10_per_μm_eV": 2.97, "direct_absorption_at_589_nm_per_μm": 0, "efficiency_of_an_ideal_solar_cell_0.5_μm_thick_by_direct_absorption_percent": 7.4}, "ground_state": {"method": "r²SCAN+rVV10", "program": "dft", "energy_above_hull_meV_per_atom": 350, "magnetic_order": "none"}, "notes_on_the_results": {"notes": ["Every transition is moved up by 0.66 eV, which makes the least direct gap 2.62 eV, as in HSE06. That is also its band gap, to within 0.02 eV.", "The transition across r²SCAN+rVV10's least direct gap, at Γ, is forbidden or nearly so: its Kane energy 2|p|²/m is under 0.01 eV. The first transition at that point whose mean Kane energy is 1 eV or more lies 0.46 eV higher.", "Some polarisation reaches 1 per μm at 2.68 eV, and at 3.57 eV all of them do, a spread of 0.89 eV. The first polarisation lies at 44° from c and the last at 12° from a, 85° apart.", "Up to 10 eV, the mean ε₂, smoothed by 0.1 eV, has peaks of 7.0 at 3.1 eV, 3.3 at 3.6 eV, 3.3 at 5.2 eV and 1.5 at 6.5 eV.", "The mean index rises by 0.2298 from 656 to 486 nm, for an Abbe number of 4.6, which doesn't count, since the crystal absorbs at or near those wavelengths.", "Sunlight (AM1.5G) offers 4.9 mA/cm² above the band gap of 2.61 eV, of which a film 500 nm thick on a mirror, with no reflection at its front, absorbs 3.5. With only the radiative loss of a perfect absorber with that gap, a film's efficiency would be 7.4%.", "The remaining notes are on the crystal's structure and ground state.", "Its volume ends 7% smaller than in the measured structure from which it began. The calculation leaves out thermal and zero-point expansion.", "In our tests on crystals of molecules, so narrow a gap in r²SCAN+rVV10 was typically 25 to 40% narrower than HSE06's, which may itself be too narrow."]}, "run_times": {"this_property": ["HSE06 single point with band energies (74 atoms, 12 k-points, bands at 4 k-points): 43 s on 32 vCPUs (Intel Xeon).", "r²SCAN+rVV10 single point with independent-particle optics (74 atoms, 24 k-points, 306 bands, k·p interpolation between the k-points): 1.9 min on 16 vCPUs (Intel Xeon).", "r²SCAN+rVV10 single point with independent-particle optics (74 atoms, 24 k-points, 1 k-point for the optics, 97 empty bands): 69 s on 16 vCPUs (Intel Xeon).", "Together these used 71 vCPU-minutes."]}}